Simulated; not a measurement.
{"formula": "Al2SiO5", "space_group": "Pnnm", "property": "elastic stiffness", "method": {"name": "r²SCAN, from the stresses under strains of about 1% with the atoms relaxed, at 0 K", "program": "dft", "known_error": "In our tests of r²SCAN on semiconductors and insulators without moments, the bulk modulus was typically 6% from the measured one (167 crystals), and the shear modulus 4%, mostly too high (57)."}, "notes": ["The constants are the independent ones, in Voigt's notation, with x along a and y in the plane of a and b.", "The first three moduli are a polycrystal's, as Hill's means of Reuss's and Voigt's bounds, and they give the sound speeds and the Debye temperature. The hydrostatic bulk modulus is a single crystal's, in the limit of zero pressure. The minimum conductivity is Cahill's estimate of what vibrations alone would carry in the same solid fully disordered, at high temperature, and isn't the crystal's.", "An elastically stable crystal can still have unstable vibrations.", "The remaining notes are on the crystal's structure and ground state.", "The gap in r²SCAN is typically 20 to 30% too narrow, by our tests."], "values": {"bulk_modulus_GPa": 159, "shear_modulus_GPa": 97.9, "young_modulus_GPa": 244, "poisson_ratio": 0.24, "elastically_stable": true, "elastic_constants_GPa": {"C11": 226, "C12": 86.9, "C13": 105, "C22": 297, "C23": 93.8, "C33": 358, "C44": 97.5, "C55": 83.8, "C66": 118}, "density_g_per_cm3": 3.15, "hydrostatic_bulk_modulus_GPa": 156, "bulk_modulus_bounds_GPa": [156, 161], "shear_modulus_bounds_GPa": [96.3, 99.5], "universal_anisotropy_index": 0.21, "bulk_over_shear_modulus": 1.62, "young_moduli_along_x_y_z_GPa": [182, 255, 299], "linear_compressibilities_along_x_y_z_per_TPa": [3.0, 2.05, 1.37], "longitudinal_sound_speed_km_per_s": 9.58, "transverse_sound_speed_km_per_s": 5.58, "mean_sound_speed_km_per_s": 6.19, "debye_temperature_K": 836, "minimum_lattice_thermal_conductivity_W_per_m_K": 2.4}, "measured": ["The measured bulk modulus is 144.2 GPa, at room temperature, by high-pressure x-ray diffraction, on a single crystal (Burt et al., American Mineralogist, 2006).", "The measured longitudinal speed of sound is 9.76 km/s (quoted by Tennakoon et al., Scientific Reports, 2018).", "The measured transverse speed of sound is 5.65 km/s (quoted by Tennakoon et al., Scientific Reports, 2018).", "The measured Debye temperature is 838 K, from the elastic constants, on a single crystal (assessed by Robie, USGS Open-File Report 88-663, 1988).", "The measured elastic constants are C₁₁ = 233.4 GPa, C₁₃ = 116.2 GPa, C₃₃ = 380.1 GPa, C₄₄ = 99.5 GPa and C₆₆ = 112.3 GPa, at room temperature, on a single crystal (quoted by Yousefpour and Bhattacharya, arXiv:2612.09144, 2026). In this crystal's measurements the axes have been renamed where needed, so that a, b and c should be those of about 7.80, 7.91 and 5.56 Å. The papers and the calculated cell may name them otherwise.", "Crystals usually soften as they warm, so a modulus that is measured at room temperature tends to lie below the true one at 0 K.", "Measured: Debye temperature 855 K (calorimetric, low-temperature heat capacity).", "Measured: Poisson's ratio 0.246 (andalusite, single crystal, 298 K, Hill average from single-crystal elastic constants, Brillouin scattering).", "Measured on Al2SiO5 (sillimanite, Pnma): Young's modulus 235.9 GPa.", "Measured on Al2SiO5 (sillimanite, Pnma): Young's modulus 236 GPa (single crystal, isotropic average).", "Measured: bulk modulus 165.9 GPa (andalusite, single crystal, Voigt average from single-crystal constants, Brillouin scattering).", "Measured: bulk modulus 162 GPa (andalusite, 298 K, adiabatic, isotropic average).", "Measured: bulk modulus 161.96 GPa (andalusite, single crystal, 298 K, adiabatic, Hill average from single-crystal elastic constants, Brillouin scattering).", "Measured: density 3.2 g/cm³ (andalusite, 293 K).", "Measured: density 3.2 g/cm³ (andalusite, approximate).", "Measured: density 3.15 g/cm³ (andalusite, specific gravity of mineral).", "Measured: longitudinal speed of sound 9.763 km/s (andalusite, single crystal, Voigt average from single-crystal constants, Brillouin scattering).", "Measured: longitudinal speed of sound 9.573 km/s (andalusite, single crystal, Reuss average of single-crystal stiffnesses, Brillouin scattering).", "Measured: mean speed of sound 6.204 km/s (measured elastic constants).", "Measured: shear modulus 99.1 GPa (andalusite, single crystal, 298 K, isotropic average).", "Measured: shear modulus 99.1 GPa (andalusite, single crystal, 298 K, isotropic aggregate value).", "Measured: shear modulus 97.7 GPa (andalusite, single crystal, Reuss average of single-crystal stiffnesses, Brillouin scattering).", "Measured: transverse speed of sound 5.651 km/s (andalusite, single crystal, Voigt average of single-crystal stiffnesses, Brillouin scattering).", "Measured: transverse speed of sound 5.572 km/s (andalusite, single crystal, Reuss average of single-crystal stiffnesses, Brillouin scattering).", "Measured: transverse speed of sound 5.651 km/s (andalusite, single crystal, Voigt average from single-crystal constants, Brillouin scattering)."], "structure": {"cell": {"a": 7.791, "b": 7.897, "c": 5.558}, "sites": [["Al", "4e", 0, 0, 0.2418], ["Al", "4g", 0.1297, 0.3612, 0], ["Si", "4g", 0.2462, 0.7484, 0], ["O", "4g", 0.0773, 0.1371, 0], ["O", "4g", 0.1029, 0.5999, 0], ["O", "4g", 0.4247, 0.6376, 0], ["O", "8h", 0.2298, 0.8666, 0.2396]], "relaxed_in": "r²SCAN", "starting_structure": "a measured one from the Crystallography Open Database"}, "ground_state": {"method": "r²SCAN", "program": "dft", "energy_above_hull_meV_per_atom": 0, "magnetic_order": "none"}, "run_times": {"this_property": ["r²SCAN relaxation in a fixed cell for the elastic constants, 7 runs (32 atoms, 54 k-points): from 7 s (2 steps) to 65 s (7 steps) on 16 vCPUs (AMD EPYC), summing to 4.0 min."]}}